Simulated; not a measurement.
{"title": "Selective deposition: binding and first reactions of RuCp₂ [bis(cyclopentadienyl)ruthenium] on amorphous Si₃N₄ with 4.3 F and 4.3 NH per nm²", "notation": "A star marks what is bound to the surface. Cp is cyclopentadienyl.", "series": [{"series": "Selective deposition: RuCp₂ [bis(cyclopentadienyl)ruthenium] on each surface", "what_changes": "the surface"}, {"series": "Selective deposition: each precursor on amorphous Si₃N₄ with 4.3 F and 4.3 NH per nm²", "what_changes": "the precursor"}], "method": {"slab": "The slab was cut from a glass that learned NEP potentials quenched from the melt, and that r²SCAN+rVV10 relaxed to zero stress. Its lower part is held, and the cut bonds there are capped with H. The learned PET-MAD-S 1.6 annealed both the glass and the slab's top, and r²SCAN+rVV10 then chose among several forms. For this record DFT relaxed all but the 39 held atoms of the slab's 95 (Si₃₁N₄₁H₁₈F₅), in a periodic cell of 10.73 by 10.87 Å at 87° (1.16 nm²) that is 30 Å high.", "dft": "Plane-wave PAW DFT, with a cutoff of 570 eV (around which the plane waves fade out), the Γ point alone, Gaussian smearing of 0.01 eV and a dipole correction. Each gas is one molecule in a box, at the same cutoff. Structures were converged on r²SCAN+rVV10's own forces, to 0.03 eV/Å unless a doubt says otherwise, by our optimiser, in which a learned potential only chooses the next point. Each energy is then a single point with a search for lower electronic states, magnetic ones included. The values in HSE06-D3(BJ), optB88-vdW, rev-vdW-DF2 and ωB97M-V are such single points on r²SCAN+rVV10's structures, and not those methods' own minima or saddles.", "search_for_poses": "Poses of the whole molecule were proposed by the learned potential PET-MAD-S 1.6.0 and another learned potential, from 240 starts and by brief heating. DFT relaxed 6 of the lowest. The bound state is the lowest that stayed whole, of those and of the reactions' own starts, and a lower one may exist.", "search_for_reactions": "The sorts of reaction were chosen by rule, from the molecule's groups and the face's sites. Each was searched with the potential PET-MAD (PET-MAD-S 1.6, learned from r²SCAN without spin), with D3(BJ) added, from many docked starts at a few sites of each kind and from the lowest poses, by climbing from half-made bonds and by driving them. A second search with a learned potential proposed further paths. DFT followed the likeliest paths of the likeliest sorts, going by their tops and by how firmly their products are held. A product is its own path's, and a lower one may lie at another site. A saddle has a negative curvature in DFT, and was followed down on both sides. No barrier was searched for between the gas, the bound state and a path's own start. A lower path, or another reaction altogether, may exist.", "warnings": "The optimiser's points go through the program's interface for dynamics, which can warn of a trajectory's energy whenever the search jumps to an unrelated structure. A real change of electronic state at a given structure shows against its single point, and is then listed as a doubt.", "states": "All of these are r²SCAN+rVV10's, unless a key names another method. An atom's number is its place in the cell, and a bonded neighbour is any atom within about 1.3 times the sum of the covalent radii, which at a saddle can be a mere contact. Energies count from the surface before the step, with any arriving gas far away. An imaginary wavenumber is from DFT's curvature along a direction that the optimiser's model gave, so its size is a lower limit. A slab's gap and edges are those of the whole thin slab at its k-points, surface states and underside included, so they aren't the material's own. Where a molecule has no bound empty level, its LUMO is a state of its box. The dipole is the whole cell's, and is positive where its positive end is on top. Lists of vibrations hold the other atoms still, and so can give a smaller imaginary one. Positions are those of the molecule and the atoms that hold it, with the vacuum along +z."}, "known_errors": ["This method's transition states missed our check against measurements: r²SCAN+rVV10 put 18 of 19, mostly of small molecules on silicon and metals, lower against the gas than experiments do, and was off by 0.38 eV on average (76% of their mean size, or 3.7 decades in a rate at 250 °C), and rev-vdW-DF2 by 0.30 eV (59%). A second check judged r²SCAN+rVV10's mean errors by pass marks that we fixed beforehand. Its measurements are mostly of small molecules, and its desorptions mostly of weakly bound ones, near 200 K. The 55 free-energy barriers to desorption from metals were 22% off, mostly too high, which passes, but is no better than guessing one value for all (rev-vdW-DF2 was 30% off, mostly too low, and misses). Without Au and Ag r²SCAN+rVV10's error is 32%, which would miss. The 31 on bare oxides and graphite were 18% off, which passes (rev-vdW-DF2 was 29% off, and misses). The 20 prefactors of desorption were 1.5 decades off, mostly too high, which only just passes, but is no better than guessing one value for all. The 16 free-energy barriers to a first reaction on metals were 26% off, mostly too low, which misses (rev-vdW-DF2 was 26% off, mostly too low, and misses). The 14 free-energy barriers to a layer's decomposition on metals were 51% off, mostly too high, which misses, and is no better than guessing one value for all (rev-vdW-DF2 was 50% off, and misses). The worst was four times too high, in a perfect layer that left its fragments no free site, and 3 more layers gave no value. The 10 chances that a precursor reacts at a collision were 4.2 decades off, too high in 8, which misses, and is no better than guessing one value for all (rev-vdW-DF2 was 4.0 decades off, too high in 8, and misses). About half of those references are our estimates from the dose that saturates a face, whereas the calculation is for its best site. The 12 chances that H₂ or CH₄ reacts at a collision with a metal were 1.6 decades off, too high in 12, which passes (rev-vdW-DF2 was 1.0 decades off, too high in 10, and passes). The 43 full layers' densities were 27% off, which misses. On metals the outcome was right for 42 of 43 molecules that react on heating, and 18 of 27 that leave whole, which misses. Another 5 of its slowest cases hadn't ended. No rate was checked for a precursor of Mo, Ru or Hf, on a native oxide, or for any precursor on a layer.", "In r²SCAN+rVV10, 39 bound states moved by 0.02 eV on average (1% of the binding), and by 0.2 eV at most. The tops of 34 fastest reactions moved by 0.11 eV (11% of the barrier): four were lower by 0.1 to 0.5 eV, and three were higher, the worst by 0.8 and 1.2 eV. Once a slower reaction's top fell by 0.5 eV, which made it the fastest. Both searches share their potentials and their rules for sites, so they can miss the same path.", "Outside the rates, energies are electronic ones, extrapolated to no smearing, with no zero-point, thermal or entropy terms and no spin–orbit coupling. They hold for this slab and coverage, and the slab's size wasn't varied for this case.", "The face is one ideal slab, without steps, defects or impurities other than any that its description names, and it carries one such molecule in each cell.", "These are calculated steps on ideal slabs, and no forecast of whether or where a film grows, even where the methods agree. A rule that we built on such steps called 22 of 50 published cases of selective deposition rightly (44%), where always saying “no selectivity” gets 25.", "The fluorinated Si₃N₄ slab isn't in its lowest form. The values here count from the slab as it was prepared, unless they say otherwise."], "doubts": ["This is one patch of 1.2 nm² of one glass, whose sites differ from each other and from other patches'. Its top has tetrahedra that share an edge, which may be unusually reactive."], "binding": {"value": {"quantity": "adsorption energy, which is negative where it binds. With its sign turned it's the barrier to desorption, if none lies in the way of adsorption", "eV": {"r²SCAN+rVV10": -0.67, "HSE06-D3(BJ)": -0.78, "optB88-vdW": -0.78, "rev-vdW-DF2": -0.59, "ωB97M-V": -0.75}, "agreement": "The slab's 5 methods with dispersion agree on the sign, and span 0.19 eV, or 28% of r²SCAN+rVV10's value."}, "relaxed_poses_above_the_lowest_in_r²SCAN+rVV10_eV": "0.00, 0.03, 0.04, 0.04, 0.11, 0.11. These are the relaxations' own energies, before any search for a lower magnetic state.", "held_by": "no bond or hydrogen bond, going by distances", "shortest_distances_Å": {"its Ru to the face's H": 2.76}, "states": {"the surface alone": {"bonded_neighbours_Å": {"H90": "N72 1.01"}, "bader_charges_e": {"H90": 0.41}, "gap_eV": {"r²SCAN+rVV10": 4.07, "HSE06-D3(BJ)": 4.98}, "band_edges_from_the_vacuum_eV": {"r²SCAN+rVV10": {"highest_filled": -6.24, "lowest_empty": -2.17}, "HSE06-D3(BJ)": {"highest_filled": -6.92, "lowest_empty": -1.94}}, "dipole_e_Å": -0.63}, "the free molecule": {"bonded_neighbours_Å": {"Ru96": "10 C at 2.18 to 2.18", "C108": "H113 1.08, C109 1.43, C107 1.43, Ru96 2.18"}, "bader_charges_e": {"Ru96": 0.66, "C108": -0.11}, "homo_lumo_gap_eV": {"r²SCAN+rVV10": 4.29, "HSE06-D3(BJ)": 5.16}}, "the bound molecule": {"bonded_neighbours_Å": {"H90": "N72 1.02", "Ru96": "10 C at 2.18 to 2.19", "C108": "H113 1.08, C107 1.43, C109 1.43, Ru96 2.18"}, "bader_charges_e": {"H90": 0.43, "Ru96": 0.67, "C108": -0.12, "sum over the atoms from the gas": 0.03}, "gap_eV": {"r²SCAN+rVV10": 2.91, "HSE06-D3(BJ)": 3.91}, "dipole_e_Å": -0.48}}, "vibrations": {"method": "r²SCAN+rVV10, harmonic, with imaginary wavenumbers written as negative", "moving_atoms": "C10H10Ru", "zero_point_energy_less_the_reactants_eV": 0.03, "wavenumbers_per_cm": [3235, 3234, 3226, 3224, 3222, 3219, 3212, 3211, 3207, 3194, 1437, 1435, 1433, 1433, 1385, 1384, 1364, 1363, 1278, 1274, 1121, 1119, 1078, 1073, 1067, 1062, 1023, 1018, 1012, 1006, 906, 902, 894, 890, 857, 853, 850, 849, 832, 826, 821, 820, 815, 811, 609, 607, 600, 598, 456, 454, 393, 392, 382, 332, 162, 154, 77, 70, 65, 43, 32, 21, 14]}, "positions_Å": "N72 0.86 8.81 13.88; H90 0.97 8.17 14.66; Ru96 1.56 6.65 16.89; C97 3.22 6.87 15.49; C98 3.47 5.75 16.34; C99 3.54 6.22 17.68; C100 3.35 7.63 17.67; C101 3.15 8.04 16.31; H102 3.10 6.83 14.42; H103 3.56 4.72 16.01; H104 3.72 5.61 18.56; H105 3.35 8.28 18.53; H106 2.98 9.05 15.98; C107 -0.05 5.20 16.68; C108 -0.36 6.36 15.90; C109 -0.45 7.48 16.79; C110 -0.20 7.02 18.11; C111 0.04 5.61 18.05; H112 0.09 4.21 16.29; H113 -0.49 6.38 14.83; H114 -0.67 8.50 16.51; H115 -0.20 7.62 19.01; H116 0.26 4.96 18.88"}, "reactions": [{"sort": "exchange of its C₅H₅ with the face's N–H", "equation": "N–H* + RuCp₂ → N–Ru(C₅H₅)* + CpH", "reacting_bonds": {"where_the_path's_search_began": "at an NH bonded to two Si, with that group's own hydrogen", "bonds_to_form": ["H90–C101", "Ru96–N72"], "bonds_to_break": ["N72–H90"], "bonds_free_to_break_or_stay": ["Ru96–C97", "Ru96–C98", "Ru96–C99", "Ru96–C100", "Ru96–C101"]}, "outcome": "One saddle was found on the path.", "doubts": ["Some of these results are doubtful; see the notes after them."], "values": [{"quantity": "barrier, from the bound molecule to the highest saddle", "eV": {"r²SCAN+rVV10": 2.5, "HSE06-D3(BJ)": 2.67, "optB88-vdW": 2.37, "rev-vdW-DF2": 2.42, "ωB97M-V": 2.87}, "agreement": "The slab's 5 methods with dispersion span 0.50 eV, or 20% of r²SCAN+rVV10's value."}, {"quantity": "energy of the highest saddle, from the reactants apart", "eV": {"r²SCAN+rVV10": 1.83, "HSE06-D3(BJ)": 1.9, "optB88-vdW": 1.59, "rev-vdW-DF2": 1.83, "ωB97M-V": 2.12}, "agreement": "The slab's 5 methods with dispersion agree on the sign, and span 0.53 eV, or 29% of r²SCAN+rVV10's value."}, {"quantity": "reaction energy with all the products on the surface, from the reactants apart", "eV": {"r²SCAN+rVV10": 0.73, "HSE06-D3(BJ)": 0.82, "optB88-vdW": 0.5, "rev-vdW-DF2": 0.74, "ωB97M-V": 0.92}, "agreement": "The slab's 5 methods with dispersion agree on the sign, and span 0.42 eV, or 58% of r²SCAN+rVV10's value."}, {"quantity": "reaction energy with the by-product in the gas, from the reactants apart", "eV": {"r²SCAN+rVV10": 2.58, "HSE06-D3(BJ)": 2.54, "optB88-vdW": 2.27, "rev-vdW-DF2": 2.48, "ωB97M-V": 2.63}, "agreement": "The slab's 5 methods with dispersion agree on the sign, and span 0.36 eV, or 14% of r²SCAN+rVV10's value."}, {"quantity": "desorption energy of the by-product, which includes the surface's relaxation afterwards, with no barrier searched for", "eV": {"r²SCAN+rVV10": 1.85, "HSE06-D3(BJ)": 1.71, "optB88-vdW": 1.77, "rev-vdW-DF2": 1.74, "ωB97M-V": 1.71}, "agreement": "The slab's 5 methods with dispersion agree on the sign, and span 0.14 eV, or 8% of r²SCAN+rVV10's value."}], "notes": ["Where two minima follow each other on the path, the saddle between them wasn't located. They can differ in conformation or in bonding."], "states": [{"state": "the path's start", "is": "a minimum", "energy_eV": -0.52, "lengths_Å": {"H90–C101": 2.48, "Ru96–N72": 3.68, "N72–H90": 1.01, "Ru96–C97": 2.18, "Ru96–C98": 2.18, "Ru96–C99": 2.17, "Ru96–C100": 2.18, "Ru96–C101": 2.19}, "bonded_neighbours_Å": {"N72": "H90 1.01, Si69 1.71, Si59 1.72", "H90": "N72 1.01", "Ru96": "10 C at 2.17 to 2.19", "C97": "H102 1.08, C98 1.43, C101 1.43, Ru96 2.18", "C98": "H103 1.08, C97 1.43, C99 1.43, Ru96 2.18", "C99": "H104 1.08, C100 1.43, C98 1.43, Ru96 2.17", "C100": "H105 1.08, C99 1.43, C101 1.43, Ru96 2.18", "C101": "H106 1.08, C97 1.43, C100 1.43, Ru96 2.19"}, "bader_charges_e": {"N72": -2.02, "H90": 0.43, "Ru96": 0.66, "C97": -0.11, "C98": -0.11, "C99": -0.11, "C100": -0.12, "C101": -0.13, "sum over the atoms from the gas": 0.03}, "gap_eV": {"r²SCAN+rVV10": 3.01, "HSE06-D3(BJ)": 4.02}, "dipole_e_Å": -0.41}, {"state": "intermediate 1", "is": "a minimum", "energy_eV": 1.03, "lengths_Å": {"H90–C101": 2.29, "Ru96–N72": 2.27, "N72–H90": 1.02, "Ru96–C97": 2.99, "Ru96–C98": 2.27, "Ru96–C99": 2.31, "Ru96–C100": 3.07, "Ru96–C101": 3.42}}, {"state": "the saddle", "is": "a saddle", "energy_eV": 1.83, "lengths_Å": {"H90–C101": 1.33, "Ru96–N72": 2.17, "N72–H90": 1.38, "Ru96–C97": 2.9, "Ru96–C98": 2.38, "Ru96–C99": 2.27, "Ru96–C100": 2.69, "Ru96–C101": 3.06}, "angles_deg": {"N72–H90–C101": 152, "Ru96–C101–H90": 56, "H90–N72–Ru96": 90, "C97–Ru96–N72": 74, "C98–Ru96–N72": 102, "C99–Ru96–N72": 103, "C100–Ru96–N72": 73, "C101–Ru96–N72": 57}, "imaginary_wavenumber_per_cm": 1165, "bonded_neighbours_Å": {"N72": "Si69 1.75, Si59 1.76, Ru96 2.17", "H90": "C101 1.33", "Ru96": "C111 2.12, C109 2.12, C107 2.12, C108 2.13, C110 2.15, C99 2.27, C98 2.38, N72 2.17", "C97": "H102 1.08, C98 1.39, C101 1.44", "C98": "H103 1.08, C97 1.39, C99 1.44, Ru96 2.38", "C99": "H104 1.08, C100 1.40, C98 1.44, Ru96 2.27", "C100": "H105 1.08, C99 1.40, C101 1.46", "C101": "H106 1.08, H90 1.33, C97 1.44, C100 1.46"}, "bader_charges_e": {"N72": -2.04, "H90": 0.34, "Ru96": 0.78, "C97": -0.05, "C98": -0.12, "C99": -0.12, "C100": -0.1, "C101": -0.15}, "gap_eV": {"r²SCAN+rVV10": 2.48, "HSE06-D3(BJ)": 3.44}, "dipole_e_Å": -0.41}, {"state": "the path's end", "is": "a minimum", "energy_eV": 0.73, "lengths_Å": {"H90–C101": 1.08, "Ru96–N72": 2.13, "N72–H90": 2.46, "Ru96–C97": 2.22, "Ru96–C98": 2.13, "Ru96–C99": 2.14, "Ru96–C100": 2.24, "Ru96–C101": 2.77}, "bonded_neighbours_Å": {"N72": "Si69 1.70, Si59 1.71, Ru96 2.13", "H90": "C101 1.08", "Ru96": "N72 2.13, 9 C at 2.13 to 2.27", "C97": "H102 1.08, C98 1.42, C101 1.51, Ru96 2.22", "C98": "H103 1.08, C97 1.42, C99 1.44, Ru96 2.13", "C99": "H104 1.08, C100 1.41, C98 1.44, Ru96 2.14", "C100": "H105 1.08, C99 1.41, C101 1.52, Ru96 2.24", "C101": "H90 1.08, H106 1.10, C97 1.51, C100 1.52"}, "bader_charges_e": {"N72": -2.1, "H90": 0.05, "Ru96": 0.91, "C97": -0.09, "C98": -0.12, "C99": -0.11, "C100": -0.12, "C101": 0.09}, "gap_eV": {"r²SCAN+rVV10": 2.81, "HSE06-D3(BJ)": 3.89}, "dipole_e_Å": 0.13}, {"state": "the surface after the step", "is": "a minimum", "lengths_Å": {"Ru96–N72": 1.95}, "bonded_neighbours_Å": {"N72": "Si69 1.73, Si59 1.74, Ru96 1.95", "Ru96": "N72 1.95, C107 2.07, C108 2.09, C111 2.11, C109 2.15, C110 2.17"}, "bader_charges_e": {"N72": -2.09, "Ru96": 0.71}, "gap_eV": {"r²SCAN+rVV10": 2.19, "HSE06-D3(BJ)": 3.36}, "band_edges_from_the_vacuum_eV": {"r²SCAN+rVV10": {"highest_filled": -4.67, "lowest_empty": -2.48}, "HSE06-D3(BJ)": {"highest_filled": -5.35, "lowest_empty": -1.99}}, "dipole_e_Å": -0.36}, {"state": "the leaving gas", "is": "a molecule of C₅H₆", "lengths_Å": {"H90–C101": 1.1}, "bonded_neighbours_Å": {"H90": "C101 1.10", "C97": "H102 1.08, C98 1.35, C101 1.50", "C98": "H103 1.08, C97 1.35, C99 1.46", "C99": "H104 1.08, C100 1.35, C98 1.46", "C100": "H105 1.08, C99 1.35, C101 1.50", "C101": "H106 1.10, H90 1.10, C100 1.50, C97 1.50"}, "bader_charges_e": {"H90": 0.03, "C97": -0.05, "C98": -0.04, "C99": -0.04, "C100": -0.05, "C101": 0.02}, "homo_lumo_gap_eV": {"r²SCAN+rVV10": 4.15, "HSE06-D3(BJ)": 5.0}}], "vibrations_at_its_top": {"method": "r²SCAN+rVV10, harmonic, with imaginary wavenumbers written as negative", "moving_atoms": "C10H11NRu", "zero_point_energy_less_the_reactants_eV": -0.13, "wavenumbers_per_cm": [3252, 3241, 3230, 3222, 3211, 3210, 3202, 3198, 3182, 3156, 1478, 1466, 1431, 1425, 1408, 1386, 1379, 1366, 1345, 1296, 1275, 1236, 1119, 1117, 1084, 1080, 1070, 1068, 1019, 1014, 1007, 985, 940, 910, 905, 897, 865, 856, 843, 841, 837, 830, 823, 819, 813, 776, 756, 689, 619, 597, 586, 575, 495, 448, 417, 399, 332, 204, 199, 185, 142, 121, 107, 90, 66, 55, 46, 34, -1159]}, "positions_Å": {"the saddle": "Si59 -0.09 8.54 12.51; Si69 2.11 9.36 12.91; N72 0.91 8.63 13.96; H90 1.67 7.60 14.46; Ru96 0.33 9.20 15.97; C97 1.38 6.50 16.20; C98 1.10 7.35 17.26; C99 2.05 8.43 17.24; C100 2.85 8.26 16.11; C101 2.44 7.05 15.40; H102 0.84 5.60 15.96; H103 0.38 7.16 18.04; H104 2.21 9.16 18.03; H105 3.66 8.92 15.82; H106 3.13 6.45 14.82; C107 -1.70 9.78 15.79; C108 -0.85 10.90 15.51; C109 -0.06 11.16 16.68; C110 -0.45 10.22 17.70; C111 -1.44 9.36 17.14; H112 -2.40 9.30 15.13; H113 -0.81 11.47 14.59; H114 0.68 11.93 16.78; H115 -0.04 10.15 18.69; H116 -1.90 8.52 17.63", "the surface after the step": "Si59 -0.09 8.57 12.44; Si69 2.11 9.35 12.87; N72 0.85 8.74 13.89; Ru96 0.30 9.49 15.60; C107 -1.69 9.71 16.10; C108 -1.08 11.01 16.00; C109 -0.06 11.08 17.00; C110 -0.04 9.85 17.72; C111 -1.03 8.99 17.16; H112 -2.50 9.32 15.50; H113 -1.31 11.79 15.30; H114 0.62 11.90 17.13; H115 0.66 9.58 18.50; H116 -1.24 7.98 17.47"}, "notes_on_the_results": {"doubts": ["Intermediate 1 lies 1.56 eV above the path's start. No path up to it was converged, so a higher saddle may lie there."]}}, {"sort": "scission of its Ru–C₅H₅ bond", "equation": "RuCp₂ → Ru(C₅H₅)* + C₅H₅*, opening one of the face's Si–N bonds", "reacting_bonds": {"where_the_path's_search_began": "with the molecule's Ru brought to an NH bonded to two Si, and its C to a Si atom bonded to four N and one Si, across the bond between those", "bonds_to_form": ["Ru96–N72", "C108–Si69"], "bonds_to_break": ["Ru96–C107", "Ru96–C108", "Ru96–C109", "Ru96–C110", "Ru96–C111", "N72–Si69"]}, "outcome": "Three saddles were found on the path.", "doubts": ["Some of these results are doubtful; see the notes after them."], "values": [{"quantity": "barrier, from the bound molecule to the highest saddle", "eV": {"r²SCAN+rVV10": 2.97, "HSE06-D3(BJ)": 3.0, "optB88-vdW": 2.71, "rev-vdW-DF2": 2.84, "ωB97M-V": 3.13}, "agreement": "The slab's 5 methods with dispersion span 0.42 eV, or 14% of r²SCAN+rVV10's value."}, {"quantity": "energy of the highest saddle, from the reactants apart", "eV": {"r²SCAN+rVV10": 2.29, "HSE06-D3(BJ)": 2.23, "optB88-vdW": 1.93, "rev-vdW-DF2": 2.26, "ωB97M-V": 2.39}, "agreement": "The slab's 5 methods with dispersion agree on the sign, and span 0.46 eV, or 20% of r²SCAN+rVV10's value."}, {"quantity": "reaction energy with all the products on the surface, from the reactants apart", "eV": {"r²SCAN+rVV10": 2.05, "HSE06-D3(BJ)": 2.01, "optB88-vdW": 1.66, "rev-vdW-DF2": 1.98, "ωB97M-V": 2.15}, "agreement": "The slab's 5 methods with dispersion agree on the sign, and span 0.49 eV, or 24% of r²SCAN+rVV10's value."}], "notes": ["Where two minima follow each other on the path, the saddle between them wasn't located. They can differ in conformation or in bonding."], "states": [{"state": "saddle 3", "is": "a saddle", "energy_eV": 2.29, "lengths_Å": {"Ru96–N72": 2.02, "C108–Si69": 1.93, "Ru96–C107": 4.1, "Ru96–C108": 4.44, "Ru96–C109": 4.72, "Ru96–C110": 4.58, "Ru96–C111": 4.19, "N72–Si69": 2.45}, "angles_deg": {"C107–Ru96–N72": 48, "C108–Ru96–N72": 29, "C109–Ru96–N72": 26, "C110–Ru96–N72": 42, "C111–Ru96–N72": 54, "Si69–N72–Ru96": 132, "Ru96–C108–Si69": 67, "N72–Si69–C108": 80}, "imaginary_wavenumber_per_cm": 155, "bonded_neighbours_Å": {"Si69": "N70 1.80, N50 1.80, N57 1.83, C108 1.93", "N72": "H90 1.01, Si59 1.68, Ru96 2.02", "Ru96": "N72 2.02, N55 2.41, C100 2.09, C99 2.10, C101 2.11, C98 2.14, C97 2.19", "C107": "H112 1.08, C111 1.35, C108 1.48", "C108": "H113 1.10, C109 1.48, C107 1.48, Si69 1.93", "C109": "H114 1.08, C110 1.36, C108 1.48", "C110": "H115 1.08, C109 1.36, C111 1.45", "C111": "H116 1.08, C107 1.35, C110 1.45"}, "bader_charges_e": {"Si69": 3.02, "N72": -1.72, "Ru96": 0.73, "C107": -0.05, "C108": -0.61, "C109": -0.07, "C110": -0.05, "C111": -0.04, "sum over the atoms from the gas": -0.11}, "gap_eV": {"r²SCAN+rVV10": 2.18, "HSE06-D3(BJ)": 3.37}, "dipole_e_Å": -0.44, "other_bonds_since_the_reactants": "N55–Ru96 formed"}, {"state": "the path's end", "is": "a minimum", "energy_eV": 2.05, "lengths_Å": {"Ru96–N72": 1.95, "C108–Si69": 1.9, "Ru96–C107": 4.11, "Ru96–C108": 4.51, "Ru96–C109": 4.76, "Ru96–C110": 4.57, "Ru96–C111": 4.16, "N72–Si69": 3.14}, "bonded_neighbours_Å": {"Si69": "N50 1.74, N70 1.77, N57 1.80, C108 1.90", "N72": "H90 1.01, Si59 1.68, Ru96 1.95", "Ru96": "N72 1.95, N55 2.42, C100 2.10, C99 2.10, C101 2.12, C98 2.17, C97 2.21", "C107": "H112 1.08, C111 1.35, C108 1.49", "C108": "H113 1.11, C109 1.49, C107 1.49, Si69 1.90", "C109": "H114 1.08, C110 1.35, C108 1.49", "C110": "H115 1.08, C109 1.35, C111 1.45", "C111": "H116 1.08, C107 1.35, C110 1.45"}, "bader_charges_e": {"Si69": 3.08, "N72": -1.66, "Ru96": 0.73, "C107": -0.05, "C108": -0.69, "C109": -0.06, "C110": -0.04, "C111": -0.03, "sum over the atoms from the gas": -0.18}, "gap_eV": {"r²SCAN+rVV10": 2.37, "HSE06-D3(BJ)": 3.54}, "dipole_e_Å": -0.52, "other_bonds_since_the_reactants": "N55–Ru96 formed"}], "notes_on_the_results": {"doubts": ["Ru96–C108 and Ru96–C109 parted between the path's start and intermediate 1, where no saddle was located, so the saddles given are those of other parts of the step.", "Intermediate 1 lies 1.58 eV above the path's start. No path up to it was converged, so a higher saddle may lie there.", "In saddle 3 the molecule comes within 2.8 Å of its periodic image, so the values are those of a crowded layer."]}}], "rates": {"about": "Rates are by transition-state theory, from each named method's energies on r²SCAN+rVV10's structures, with a value for each temperature. The spread is the range of the methods' logarithms. rev-vdW-DF2 and optB88-vdW are close kin, so their agreement shows little. Gases are ideal, with their translation, rigid rotation, symmetry number and spin. Calculated vibrations are r²SCAN+rVV10's harmonic ones, of the whole molecule and of the surface's light atoms that it engages. A small imaginary one counts as real, and any under 50 cm⁻¹ is raised to that. Estimated vibrations come from a rule of ours, which turns a gas's rigid motions into soft vibrations and is fitted to calculated ones, so their prefactors are only typical ones. On 919 calculated states, most of them outside that fit, it misses the free energy's thermal part by 12% on average (about 13-fold in a rate at 280 °C), and by far more with bulky ligands, so it's shifted to match a like calculated state where there is one. Every site is taken to cover 0.2 nm², to match the calculated one, to ignore its neighbours and to trap each molecule that strikes it while it's empty. Desorption follows from that by detailed balance. “At once” marks a constant over kT/h, about 10¹³ s⁻¹, where this theory fails and no spread is given. A reaction's rate is how fast an unreacted site is converted for good, if that were its only reaction. A product can fall back until its by-product leaves, or until a further step uses it up, which is assumed to take a second. Only the time that a site spends unreacted is counted, so a rate can exceed that step's. The rate includes the wait for a molecule, so it can't exceed the collisions, and methods that all reach that limit may still differ on the barrier. Tunnelling, other conformers and a weakly bound molecule's free gliding are left out, so the spread isn't the whole error. These are single steps on an ideal face, and not rates of growth.", "celsius": [150, 250, 350, 450], "gas_pressure_Pa": 10, "log10_collisions_with_a_site_per_second": [4.2, 4.2, 4.1, 4.1], "the_whole_molecule": {"vibrations": "calculated", "entropy_of_adsorption_J_per_mol_K_at_250_C_and_1_bar": -162, "desorption": {"log10_prefactor_per_second_at_250_C": 16.4, "arrhenius_activation_energy_eV_at_250_C": {"r²SCAN+rVV10": 0.56, "rev-vdW-DF2": 0.47, "optB88-vdW": 0.66, "HSE06-D3(BJ)": 0.66, "ωB97M-V": 0.63}, "log10_rate_constant_per_second": {"r²SCAN+rVV10": [9.7, 11.0, 11.9, 12.5], "rev-vdW-DF2": [10.8, 11.9, 12.6, 13.1], "optB88-vdW": [8.5, 10.0, 11.0, 11.8], "HSE06-D3(BJ)": [8.5, 10.1, 11.1, 11.8], "ωB97M-V": [8.9, 10.3, 11.3, 12.0], "spread": [2.3, 1.9, 1.6, 1.3]}}, "log10_share_of_sites_taken_if_it_did_not_react": {"r²SCAN+rVV10": [-5.5, -6.9, -7.8, -8.4], "rev-vdW-DF2": [-6.6, -7.7, -8.5, -9.0], "optB88-vdW": [-4.3, -5.9, -6.9, -7.6], "HSE06-D3(BJ)": [-4.3, -5.9, -6.9, -7.7], "ωB97M-V": [-4.6, -6.2, -7.2, -7.9], "spread": [2.3, 1.8, 1.6, 1.4]}}, "reactions": [{"equation": "N–H* + RuCp₂ → N–Ru(C₅H₅)* + CpH", "note": "By r²SCAN+rVV10 at 150 °C its product mostly falls back, so its rate rests on the assumed further step, and would be higher if that is quicker.", "vibrations": "calculated", "over_its_transition_state_from_the_bound_molecule": {"log10_prefactor_per_second_at_250_C": 12.9, "arrhenius_activation_energy_eV_at_250_C": {"r²SCAN+rVV10": 2.37, "rev-vdW-DF2": 2.29, "optB88-vdW": 2.24, "HSE06-D3(BJ)": 2.54, "ωB97M-V": 2.73}, "log10_rate_constant_per_second": {"r²SCAN+rVV10": [-15.4, -10.0, -6.3, -3.7], "rev-vdW-DF2": [-14.4, -9.2, -5.6, -3.1], "optB88-vdW": [-13.8, -8.7, -5.2, -2.7], "HSE06-D3(BJ)": [-17.4, -11.6, -7.7, -4.8], "ωB97M-V": [-19.7, -13.5, -9.2, -6.2], "spread": [5.9, 4.8, 4.0, 3.5]}}, "log10_reverse_rate_constant_per_second": {"r²SCAN+rVV10": [2.7, 4.8, 6.3, 7.4], "rev-vdW-DF2": [2.7, 4.8, 6.3, 7.4], "optB88-vdW": [2.7, 4.9, 6.3, 7.4], "HSE06-D3(BJ)": [2.9, 5.0, 6.5, 7.6], "ωB97M-V": [1.5, 3.9, 5.5, 6.7], "spread": [1.4, 1.1, 1.0, 0.9]}, "desorption_of_its_by_product": {"log10_prefactor_per_second_at_250_C": 19.1, "arrhenius_activation_energy_eV_at_250_C": {"r²SCAN+rVV10": 1.71, "rev-vdW-DF2": 1.6, "optB88-vdW": 1.63, "HSE06-D3(BJ)": 1.57, "ωB97M-V": 1.57}, "log10_rate_constant_per_second": {"r²SCAN+rVV10": [-1.3, 2.7, 5.3, 7.2], "rev-vdW-DF2": [0.1, 3.7, 6.2, 7.9], "optB88-vdW": [-0.3, 3.5, 6.0, 7.7], "HSE06-D3(BJ)": [0.4, 4.0, 6.4, 8.1], "ωB97M-V": [0.5, 4.1, 6.5, 8.2], "spread": [1.8, 1.4, 1.2, 1.0]}}, "log10_rate_of_first_reaching_its_product_per_site_per_second": {"r²SCAN+rVV10": [-20.9, -16.8, -14.1, -12.0], "rev-vdW-DF2": [-20.9, -16.9, -14.1, -12.1], "optB88-vdW": [-18.0, -14.5, -12.1, -10.4], "HSE06-D3(BJ)": [-21.7, -17.5, -14.6, -12.5], "ωB97M-V": [-24.3, -19.6, -16.4, -14.0], "spread": [6.3, 5.1, 4.3, 3.6]}, "log10_rate_per_site_per_second_if_it_were_the_only_reaction": {"r²SCAN+rVV10": [-23.5, -19.0, -15.1, -12.5], "rev-vdW-DF2": [-23.3, -18.0, -14.5, -12.2], "optB88-vdW": [-20.5, -16.0, -12.7, -10.5], "HSE06-D3(BJ)": [-24.1, -18.6, -15.0, -12.6], "ωB97M-V": [-25.3, -19.8, -16.4, -14.1], "spread": [4.8, 3.8, 3.7, 3.6]}}, {"equation": "RuCp₂ → Ru(C₅H₅)* + C₅H₅*, opening one of the face's Si–N bonds", "note": "By r²SCAN+rVV10 at 150 °C its product mostly falls back, so its rate rests on the assumed further step, and would be higher if that is quicker.", "vibrations": "calculated and estimated", "over_its_transition_state_from_the_bound_molecule": {"log10_prefactor_per_second_at_250_C": 12.9, "log10_rate_constant_per_second": {"r²SCAN+rVV10": [-21.5, -14.9, -10.5, -7.2], "rev-vdW-DF2": [-20.1, -13.8, -9.5, -6.4], "optB88-vdW": [-18.4, -12.4, -8.4, -5.4], "HSE06-D3(BJ)": [-21.9, -15.3, -10.8, -7.5], "ωB97M-V": [-23.5, -16.6, -11.8, -8.4], "spread": [5.1, 4.2, 3.4, 3.0]}}, "log10_rate_per_site_per_second_if_it_were_the_only_reaction": {"r²SCAN+rVV10": [-36.8, -32.2, -29.0, -26.8], "rev-vdW-DF2": [-35.9, -31.5, -28.4, -26.2], "optB88-vdW": [-32.0, -28.3, -25.8, -24.0], "HSE06-D3(BJ)": [-36.2, -31.7, -28.7, -26.4], "ωB97M-V": [-37.9, -33.1, -29.8, -27.4], "spread": [5.9, 4.8, 4.0, 3.4]}}]}, "run_times": ["placing of the adsorbate's starts, by geometry alone: 4 s on 4 vCPUs (AMD EPYC).", "relaxations with a learned potential, and not DFT, 2 runs (116 atoms): 2 to 44 s each on one shared H100.", "anneals by molecular dynamics, and relaxations with a learned potential, and not DFT, 3 runs (105 to 116 atoms): 30 to 87 s each on one shared H100.", "search for poses with the learned potential PET-MAD-S 1.6.0 and D3 (116 atoms): 1,723 s on 16 vCPUs (AMD EPYC).", "r²SCAN+rVV10 relaxation, with the learned potential PET-MAD choosing the steps, 12 runs (95 to 116 atoms): 31 to 560 s each on 16 vCPUs (AMD EPYC, Intel Xeon).", "r²SCAN+rVV10 single point, with a search for lower electronic states, 19 runs (95 to 116 atoms): 44 to 318 s each on 16 vCPUs (AMD EPYC, Intel Xeon).", "r²SCAN+rVV10 relaxation of a molecule in the DFT code, with the learned potential PET-MAD choosing the steps, 2 runs (11 to 21 atoms): 31 to 35 s each on 8 vCPUs (AMD EPYC).", "r²SCAN+rVV10 single point of a molecule in the DFT code, with a search for lower electronic states, 2 runs (11 to 21 atoms): 46 to 64 s each on 8 vCPUs (AMD EPYC).", "search for the step's paths with the learned potential PET-MAD and D3(BJ), 2 runs (116 atoms): 9,206 to 17,983 s each on 16 vCPUs (AMD EPYC).", "first guesses at the step's saddles with the learned potential PET-MAD and D3(BJ), 2 runs (116 atoms): 435 to 575 s each on 16 vCPUs (AMD EPYC).", "searches for saddles and their ends with a learned potential, and not DFT, 6 runs (116 atoms): 32 to 642 s each on one shared H100.", "turning groups about their bonds, with no energies, 2 runs: 2 s each on 4 vCPUs (AMD EPYC).", "checks of the proposed structures with the learned potential PET-MAD and D3(BJ), 2 runs (116 atoms): 394 to 793 s each on 8 vCPUs (AMD EPYC).", "r²SCAN+rVV10 search for saddles and their ends in the DFT code, with the learned potential PET-MAD choosing the steps, 2 runs (116 atoms): 3,225 to 5,030 s each on 32 vCPUs (AMD EPYC, Intel Xeon).", "r²SCAN+rVV10 search for saddles and their ends in the DFT code, with the learned potential PET-MAD choosing the steps, 4 runs (116 atoms): 270 to 607 s each on 16 vCPUs (Intel Xeon).", "rev-vdW-DF2 single point of a molecule in the DFT code, with a search for lower electronic states, 2 runs (11 to 21 atoms): 26 to 39 s each on 8 vCPUs (AMD EPYC).", "optB88-vdW single point of a molecule in the DFT code, with a search for lower electronic states, 2 runs (11 to 21 atoms): 28 to 57 s each on 8 vCPUs (AMD EPYC).", "HSE06-D3(BJ) single point of a molecule in the DFT code, with a search for lower electronic states (21 atoms): 39 s on 16 vCPUs (AMD EPYC).", "ωB97M-V single point of a molecule in the DFT code, with a search for lower electronic states (21 atoms): 126 s on 16 vCPUs (AMD EPYC).", "HSE06-D3(BJ) single point of a molecule in the DFT code, with a search for lower electronic states (11 atoms): 29 s on 8 vCPUs (AMD EPYC).", "ωB97M-V single point of a molecule in the DFT code, with a search for lower electronic states (11 atoms): 95 s on 8 vCPUs (AMD EPYC).", "rev-vdW-DF2 single point, with a search for lower electronic states, 2 runs (95 to 116 atoms): 47 to 125 s each on 16 vCPUs (AMD EPYC, Intel Xeon).", "optB88-vdW single point, with a search for lower electronic states, 2 runs (95 to 116 atoms): 44 to 53 s each on 16 vCPUs (AMD EPYC).", "HSE06-D3(BJ) single point, with a search for lower electronic states, 2 runs (95 to 116 atoms): 106 to 371 s each on 16 vCPUs (AMD EPYC, Intel Xeon).", "ωB97M-V single point, with a search for lower electronic states, 2 runs (95 to 116 atoms): 485 to 602 s each on 16 vCPUs (AMD EPYC, Intel Xeon).", "rev-vdW-DF2 single points on 4 structures in the DFT code, with a search for lower electronic states (116 atoms): 381 s on 16 vCPUs (Intel Xeon).", "optB88-vdW single points on 4 structures in the DFT code, with a search for lower electronic states (116 atoms): 192 s on 16 vCPUs (AMD EPYC).", "HSE06-D3(BJ) single points on 4 structures in the DFT code, with a search for lower electronic states (116 atoms): 1,558 s on 16 vCPUs (Intel Xeon).", "ωB97M-V single points on 4 structures in the DFT code, with a search for lower electronic states (116 atoms): 4,660 s on 16 vCPUs (AMD EPYC).", "rev-vdW-DF2 single points on 5 structures in the DFT code, with a search for lower electronic states (116 atoms): 263 s on 16 vCPUs (Intel Xeon).", "optB88-vdW single points on 5 structures in the DFT code, with a search for lower electronic states (116 atoms): 253 s on 16 vCPUs (AMD EPYC).", "HSE06-D3(BJ) single points on 5 structures in the DFT code, with a search for lower electronic states (116 atoms): 1,538 s on 16 vCPUs (Intel Xeon).", "ωB97M-V single points on 5 structures in the DFT code, with a search for lower electronic states (116 atoms): 11,157 s on 16 vCPUs (Intel Xeon).", "r²SCAN+rVV10 force constants by finite differences in the DFT code, 8 runs (95 to 116 atoms): 87 to 1,679 s each on 16 vCPUs (AMD EPYC, Intel Xeon).", "r²SCAN+rVV10 force constants by finite differences in the DFT code, 2 runs (11 to 21 atoms): 345 to 751 s each on 8 vCPUs (AMD EPYC)."]}